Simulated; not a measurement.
{"formula": "La2Zn2Al", "space_group": "C2/m", "property": "optical response and colour of a metal", "method": {"name": "r²SCAN", "program": "dft", "known_error": "In our tests on 21 metals, its reflectance near 633 nm missed the measured one by 4 percentage points in the median, but by 19 to 28 in copper, TiN and AuAl₂, and in an earlier test by 38 in VN."}, "notes": ["The spectrum is that of independent particles, without local fields or spin–orbit coupling. The free electrons' damping isn't calculated, but taken as 0.1 eV. The transitions between bands are smeared by 0.1 eV, and their lifetimes, which would smooth peaks and dips, are left out.", "A reflectance is a flat surface's at normal incidence, and the colour is that of its mirror reflection in daylight. They and ε are means over polarisations. The film is free-standing and has that mean ε, and the sunlight is AM1.5G. The sphere is far smaller than the wavelength, and a value for a range is a mean over photon energy.", "r²SCAN misplaces the f levels of La, so the transitions from or to them are unreliable.", "The lowest plasmon is taken as the first energy at which ε₁ rises through zero with an ε₂ under 2, or under 5 if that zero is sharp. The strongest peak of energy loss can lie far higher. Over 8 eV ε₁ often grazes zero, so the plasmon can be many eV wide, and another zero could have counted. Its energy hasn't been tested against measurement."], "values": {"unscreened_plasma_energy_of_free_electrons_eV": 2.25, "least_unscreened_plasma_energy_over_polarisations_eV": 2.15, "polarisation_of_plasmon_and_onset": "none, as they are those of the mean ε", "lowest_plasmon_eV": 12.06, "interband_onset_eV": null, "reflectance_percent": {"450 nm": 59, "550 nm": 61, "633 nm": 59, "650 nm": 59}, "permittivity_at_633_nm": {"ε1": -3.3, "ε2": 24}, "interband_ε2": {"0.5 eV": 75, "0.75 eV": 56, "1 eV": 40, "1.25 eV": 31, "1.5 eV": 27, "2 eV": 23, "3 eV": 9.8, "5 eV": 6.8}, "plasmonic_quality_−ε1/ε2_at_633_nm": 0.14, "colour_CIELAB": {"L*": 82, "a*": -1, "b*": 1, "C*": 2}, "sunlight_absorbed_by_an_opaque_piece_percent": 39, "daylight_through_a_10_nm_film_percent": 21, "width_of_hyperbolic_range_eV": 0.0, "absorption_of_a_small_sphere_in_water_um2_per_um3": {"400 to 700 nm": 17, "700 to 1350 nm": 4.9}, "mean_interband_ε2_from_800_to_2500_nm": 44}, "structure": {"cell": {"a": 10.853, "b": 4.672, "c": 11.201, "beta": 119.06}, "sites": [["La", "4i", 0.0198, 0, 0.3361], ["La", "4i", 0.2034, 0, 0.1103], ["Zn", "4i", 0.3597, 0, 0.4464], ["Zn", "4i", 0.4988, 0, 0.113], ["Al", "4i", 0.2742, 0, 0.651]], "relaxed_in": "r²SCAN", "starting_structure": "a calculated one from the Alexandria database"}, "ground_state": {"method": "r²SCAN", "program": "dft", "energy_above_hull_meV_per_atom": 28, "magnetic_order": "none"}, "notes_on_the_results": {"notes": ["The free electrons' plasma energy is 2.25 eV (2.4 at 57° from a, 2.2 at 28° from c and 2.2 along b). The mean ε₁ first rises through zero at 0.22 eV, but with an ε₂ of 152 that is too damped to count as a plasmon. The lowest zero that is sharp, or has little loss, is the plasmon at 12.06 eV.", "The mean ε₂ of the transitions between bands is already over 1 at 0.3 eV, the lowest energy that is looked at, so no onset is given. A clear window, in which it stays under 1 just above the plasmon, is looked for only where the plasmon lies under 5 eV.", "At 633 nm, depending on the polarisation, the reflectance runs from 57 to 61%, a contrast of 4 points.", "The absorption of a small sphere of it in water has no strong, clear peak between 0.5 and 5 eV, but rises to 77 μm² per μm³ by 5 eV. The sphere's plasmon needs ε₁ near −3.5 and a small ε₂.", "From 1.23 eV to 1.83 eV, ε₁ is negative for one polarisation and positive for another, and that is the widest of several such stretches. But to count as hyperbolic it has to be larger in size than ε₂ in both, and no such range is 0.05 eV wide. Within that stretch it comes nearest at 1.48 eV, where ε is −6.8 + 27i at 14° from c and 1.1 + 30i at 15° from a."]}, "run_times": {"this_property": ["r²SCAN single point with independent-particle optics (10 atoms, 288 k-points, 144-point k-mesh for the optics, 167 bands, k·p interpolation between the k-points): 38 s on 16 vCPUs (AMD EPYC)."]}}